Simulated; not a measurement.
{"formula": "LiSr3Be3(BO3)3F4", "space_group": "R3m", "property": "Pockels effect", "method": {"name": "r²SCAN perturbation theory for χ⁽²⁾, the Raman tensors, the Born charges and the vibrations at Γ, in a clamped cell at 0 K and at low optical frequency", "program": "The DFT code, with our own scripts for combining those by Veithen, Gonze and Ghosez's formula", "known_error": "In our tests on ten bulk crystals with gaps over 1.5 eV in r²SCAN, a main entry was typically 16% from the measured one and 0.6 to 1.3 times it, but three or four times off against films of AlN and GaN, and other entries were rougher."}, "notes": ["r is in Voigt's notation, with x along a and z along c. Symmetry gives the entries that aren't listed, and all change sign in the inverted crystal.", "Each largest value is over all polarisations of the light and directions of the field. The field's sense, which isn't given, is the one that makes r positive, and its parts' signs follow that.", "A field E changes the refractive index n by −n³rE/2.", "The remaining notes are on the crystal's structure and ground state.", "The gap in r²SCAN is typically 20 to 30% too narrow, by our tests."], "values": {"largest_r_pm_per_V": 0.9, "largest_n3r_pm_per_V": 3.6, "largest_n3r_over_the_permittivity_along_the_field_pm_per_V": 0.49, "of_the_largest_r": {"light_polarised": "along c", "field": "along c", "electrons_part_pm_per_V": 0.33, "ions_part_pm_per_V": 0.57, "clamped_permittivity_along_the_field": 6.67, "vibrations_that_give_most": [{"frequency_cm-1": 158, "part_pm_per_V": 0.46, "kinetic_energy": "67% on Sr and 20% on O"}, {"frequency_cm-1": 118, "part_pm_per_V": 0.27, "kinetic_energy": "61% on Sr, 15% on O and 12% on F"}, {"frequency_cm-1": 202, "part_pm_per_V": -0.2, "kinetic_energy": "63% on F and 24% on O"}]}, "of_the_largest_n3r": {"light_polarised": "at θ = 85° from z and φ = −30° from x", "field": "at θ = 83° from z and φ = −30° from x", "refractive_index": 1.599, "r_pm_per_V": 0.88, "electrons_part_pm_per_V": 0.67, "ions_part_pm_per_V": 0.21, "vibrations_that_give_most": [{"frequency_cm-1": 99, "part_pm_per_V": -0.25, "kinetic_energy": "51% on Sr, 20% on O and 17% on F"}, {"frequency_cm-1": 155, "part_pm_per_V": -0.23, "kinetic_energy": "46% on O, 30% on F and 15% on Sr"}]}, "r_pm_per_V": {"r33": -0.9, "r22": -0.87, "r13": -0.1, "r51": -0.08}, "electrons_parts_pm_per_V": {"r33": -0.33, "r22": -0.69, "r13": 0.02, "r51": 0.02}, "ions_parts_pm_per_V": {"r33": -0.57, "r22": -0.18, "r13": -0.12, "r51": -0.1}, "refractive_indices_for_light_polarised": {"across c": 1.599, "along c": 1.543}}, "structure": {"cell": {"a": 10.45, "c": 8.321}, "sites": [["Li", "3a", 0, 0, -0.0008], ["Sr", "9b", 0.1329, 0.8671, 0.7229], ["Be", "9b", 0.2427, 0.7573, 0.0248], ["B", "9b", 0.1569, 0.8431, 0.2509], ["O", "9b", 0.2315, 0.7685, 0.2139], ["O", "18c", 0.0066, 0.2449, 0.2705], ["F", "3a", 0, 0, 0.3261], ["F", "9b", 0.2449, 0.7551, 0.562]], "relaxed_in": "r²SCAN", "starting_structure": "a calculated one from the Materials Cloud three-dimensional crystals database, as copied in the data set Massive Atomic Diversity"}, "ground_state": {"method": "r²SCAN", "program": "dft", "energy_above_hull_meV_per_atom": 50, "magnetic_order": "none"}, "notes_on_the_results": {"notes": ["The electrons' response keeps r²SCAN's own gap, which is about 5.7 eV on its k-mesh, though a mesh can miss the band edges. The cell is clamped, as above its acoustic resonances, so the part that a piezoelectric strain adds is left out.", "The ratio of n³r to the clamped permittivity along the field is largest for about the same light and field as r."]}, "run_times": {"this_property": ["r²SCAN DFPT Raman tensors and χ⁽²⁾ with their ground state (23 atoms, 3×3×3 k-mesh, further k-points of its own for the field's response): 36 s on 16 vCPUs (AMD EPYC).", "r²SCAN DFPT Γ-point phonons, permittivity and Born charges with their ground state (23 atoms, 54 k-points, further k-points of its own for the field's response): 47 s on 16 vCPUs (AMD EPYC).", "Together these used 22 vCPU-minutes."]}}